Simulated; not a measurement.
{"series": "Guests making the same hops into vacancies of amorphous TaB₂: hop 3, between sites of Ta", "what_changes": "the guest", "about": "These values are gathered from the members' own records, and the series may have further members that aren't given here. A pair of members is compared in the methods that have both. The methods disagree on it if two put it in opposite orders, each by more than any stated margin, and it's otherwise too close to tell if one is within that margin. Signs are counted likewise. A percentage is null where the mean size is within the margin. Agreement between methods doesn't show that they're right.", "quantities": [{"quantity": "the energy of putting the guest on that site, against both elements, in eV", "methods_and_checks": ["Plane-wave PAW DFT, on paths that a learned potential proposed, in cells of 100 to 120 atoms that learned potentials quenched. The other methods are single points on them, and PBEsol's and RPBE's are scaled to their own volumes. This sort of host hasn't been checked. In metallic glasses, changes between guests in the main method's mean activation over the host's own atom missed those in measured activation energies of diffusion by 105% of their size. Sites differ, and one guest's barriers in one host scatter by a median 60% of their mean."], "members": [{"member": "Li", "r²SCAN": 0.51, "PBEsol": 0.81, "RPBE": 0.57}, {"member": "Be", "r²SCAN": 1.29, "PBEsol": 1.42, "RPBE": 1.2}, {"member": "B", "note": "With no vacancy beside it, the guest slid 1.0 Å off the site.", "r²SCAN": 2.29, "PBEsol": 2.4, "RPBE": 2.18}, {"member": "Mg", "r²SCAN": 1.05, "PBEsol": 1.27, "RPBE": 1.12}, {"member": "Al", "r²SCAN": 1.27, "PBEsol": 1.33, "RPBE": 1.23}, {"member": "Si", "r²SCAN": 2.32, "PBEsol": 2.16, "RPBE": 2.16}, {"member": "P", "r²SCAN": 2.74, "PBEsol": 2.58, "RPBE": 2.61}, {"member": "K", "r²SCAN": 5.41, "PBEsol": 5.49, "RPBE": 5.61}, {"member": "V", "r²SCAN": -0.07, "PBEsol": 0.0, "RPBE": -0.06}, {"member": "Cr"}, {"member": "Mn"}, {"member": "Fe"}, {"member": "Co"}, {"member": "Ni"}, {"member": "Cu", "r²SCAN": 1.75, "PBEsol": 1.89, "RPBE": 1.7}, {"member": "Zn", "r²SCAN": 1.98, "PBEsol": 2.12, "RPBE": 2.0}, {"member": "Ga", "r²SCAN": 2.38, "PBEsol": 2.38, "RPBE": 2.35}, {"member": "Ge", "r²SCAN": 3.29, "PBEsol": 3.08, "RPBE": 3.1}, {"member": "Y", "r²SCAN": 0.61, "PBEsol": 0.56, "RPBE": 0.6}, {"member": "Zr", "r²SCAN": -0.6, "PBEsol": -0.62, "RPBE": -0.57}, {"member": "Nb", "r²SCAN": -0.11, "PBEsol": -0.1, "RPBE": -0.12}, {"member": "Mo", "r²SCAN": 0.87, "PBEsol": 0.8, "RPBE": 0.76}, {"member": "Ru", "r²SCAN": 1.17, "PBEsol": 1.21, "RPBE": 1.06}, {"member": "Rh", "r²SCAN": 1.05, "PBEsol": 1.12, "RPBE": 0.96}, {"member": "Pd", "r²SCAN": 1.69, "PBEsol": 1.68, "RPBE": 1.57}, {"member": "Ag", "r²SCAN": 3.23, "PBEsol": 3.18, "RPBE": 3.12}, {"member": "In", "r²SCAN": 3.86, "PBEsol": 3.88, "RPBE": 3.92}, {"member": "Sn", "r²SCAN": 4.53, "PBEsol": 4.38, "RPBE": 4.37}, {"member": "Sb", "r²SCAN": 5.31, "PBEsol": 4.98, "RPBE": 4.95}, {"member": "La", "r²SCAN": 3.09, "PBEsol": 2.93, "RPBE": 2.82}, {"member": "Hf", "r²SCAN": -0.64, "PBEsol": -0.63, "RPBE": -0.54}, {"member": "W", "r²SCAN": 1.27, "PBEsol": 1.15, "RPBE": 1.13}, {"member": "Re", "r²SCAN": 1.54, "PBEsol": 1.56, "RPBE": 1.45}, {"member": "Ir", "r²SCAN": 1.46, "PBEsol": 1.53, "RPBE": 1.34}, {"member": "Pt", "r²SCAN": 1.75, "PBEsol": 1.81, "RPBE": 1.65}, {"member": "Au", "r²SCAN": 3.32, "PBEsol": 3.25, "RPBE": 3.15}, {"member": "Bi", "note": "With no vacancy beside it, the guest slid 1.2 Å off the site.", "r²SCAN": 5.46, "PBEsol": 5.0, "RPBE": 5.15}]}, {"quantity": "the guest's binding to the vacancy, positive where they attract, in eV", "methods_and_checks": ["Plane-wave PAW DFT, on paths that a learned potential proposed, in cells of 100 to 120 atoms that learned potentials quenched. The other methods are single points on them, and PBEsol's and RPBE's are scaled to their own volumes. This sort of host hasn't been checked. In metallic glasses, changes between guests in the main method's mean activation over the host's own atom missed those in measured activation energies of diffusion by 105% of their size. Sites differ, and one guest's barriers in one host scatter by a median 60% of their mean."], "members": [{"member": "Li", "r²SCAN": -0.18, "PBEsol": -0.21, "RPBE": -0.16}, {"member": "Be", "note": "Its record lists a doubt.", "r²SCAN": -0.35, "PBEsol": -0.33, "RPBE": -0.34}, {"member": "B", "note": "Its record lists a doubt.", "r²SCAN": -0.11, "PBEsol": -0.06, "RPBE": -0.07}, {"member": "Mg", "r²SCAN": -0.05, "PBEsol": -0.06, "RPBE": -0.04}, {"member": "Al", "r²SCAN": 0.15, "PBEsol": 0.19, "RPBE": 0.16}, {"member": "Si", "r²SCAN": 0.24, "PBEsol": 0.4, "RPBE": 0.28}, {"member": "P", "r²SCAN": 0.44, "PBEsol": 0.52, "RPBE": 0.46}, {"member": "K", "note": "The guest's places with and without the vacancy are 2.2 Å apart, so the difference between two sites would count as binding."}, {"member": "V", "r²SCAN": -0.07, "PBEsol": -0.06, "RPBE": -0.06}, {"member": "Cr"}, {"member": "Mn"}, {"member": "Fe"}, {"member": "Co"}, {"member": "Ni"}, {"member": "Cu", "note": "Its record lists a doubt.", "r²SCAN": 0.09, "PBEsol": 0.13, "RPBE": 0.12}, {"member": "Zn", "r²SCAN": 0.21, "PBEsol": 0.26, "RPBE": 0.24}, {"member": "Ga", "r²SCAN": 0.36, "PBEsol": 0.45, "RPBE": 0.4}, {"member": "Ge", "note": "Its record lists a doubt.", "r²SCAN": 0.48, "PBEsol": 0.59, "RPBE": 0.51}, {"member": "Y", "r²SCAN": 0.12, "PBEsol": 0.11, "RPBE": 0.12}, {"member": "Zr", "r²SCAN": -0.1, "PBEsol": -0.1, "RPBE": -0.08}, {"member": "Nb", "r²SCAN": 0.0, "PBEsol": 0.0, "RPBE": 0.0}, {"member": "Mo", "r²SCAN": 0.13, "PBEsol": 0.11, "RPBE": 0.11}, {"member": "Ru", "r²SCAN": 0.31, "PBEsol": 0.23, "RPBE": 0.23}, {"member": "Rh", "r²SCAN": 0.3, "PBEsol": 0.26, "RPBE": 0.26}, {"member": "Pd", "r²SCAN": 0.3, "PBEsol": 0.29, "RPBE": 0.28}, {"member": "Ag", "note": "Its record lists a doubt.", "r²SCAN": 0.38, "PBEsol": 0.34, "RPBE": 0.36}, {"member": "In", "r²SCAN": 0.62, "PBEsol": 0.65, "RPBE": 0.61}, {"member": "Sn", "note": "Its record lists a doubt.", "r²SCAN": 0.82, "PBEsol": 0.84, "RPBE": 0.77}, {"member": "Sb", "r²SCAN": 0.86, "PBEsol": 0.89, "RPBE": 0.75}, {"member": "La", "note": "The guest's places with and without the vacancy are 2.0 Å apart, so the difference between two sites would count as binding."}, {"member": "Hf", "r²SCAN": -0.06, "PBEsol": -0.08, "RPBE": -0.05}, {"member": "W", "r²SCAN": 0.16, "PBEsol": 0.15, "RPBE": 0.14}, {"member": "Re", "r²SCAN": 0.23, "PBEsol": 0.23, "RPBE": 0.21}, {"member": "Ir", "r²SCAN": 0.43, "PBEsol": 0.42, "RPBE": 0.37}, {"member": "Pt", "r²SCAN": 0.44, "PBEsol": 0.48, "RPBE": 0.43}, {"member": "Au", "note": "Its record lists a doubt.", "r²SCAN": 0.58, "PBEsol": 0.61, "RPBE": 0.57}, {"member": "Bi", "note": "The guest's places with and without the vacancy are 1.7 Å apart, so the difference between two sites might count as binding."}]}, {"quantity": "the hop's barrier, in eV", "methods_and_checks": ["Plane-wave PAW DFT, on paths that a learned potential proposed, in cells of 100 to 120 atoms that learned potentials quenched. The other methods are single points on them, and PBEsol's and RPBE's are scaled to their own volumes. This sort of host hasn't been checked. In metallic glasses, changes between guests in the main method's mean activation over the host's own atom missed those in measured activation energies of diffusion by 105% of their size. Sites differ, and one guest's barriers in one host scatter by a median 60% of their mean."], "members": [{"member": "Li", "r²SCAN": 0.41, "PBEsol": 0.37, "RPBE": 0.37}, {"member": "Be", "note": "Its record lists a doubt.", "r²SCAN": 0.47, "PBEsol": 0.46, "RPBE": 0.45}, {"member": "B", "note": "Its record lists a doubt.", "r²SCAN": 0.4, "RPBE": 0.34}, {"member": "Mg", "r²SCAN": 0.61, "PBEsol": 0.53, "RPBE": 0.55}, {"member": "Al", "r²SCAN": 0.83, "PBEsol": 0.79, "RPBE": 0.76}, {"member": "Si", "r²SCAN": 1.0, "PBEsol": 0.97, "RPBE": 0.9}, {"member": "P", "r²SCAN": 0.69, "PBEsol": 0.73, "RPBE": 0.67}, {"member": "K", "note": "From both sites the guest relaxed to within 1 Å of one place, so it makes no hop between them."}, {"member": "V", "r²SCAN": 1.64, "PBEsol": 1.81, "RPBE": 1.65}, {"member": "Cr"}, {"member": "Mn"}, {"member": "Fe"}, {"member": "Co"}, {"member": "Ni"}, {"member": "Cu", "note": "Its record lists a doubt.", "PBEsol": 0.57, "RPBE": 0.47}, {"member": "Zn", "note": "From both sites the guest relaxed to within 1 Å of one place, so it makes no hop between them."}, {"member": "Ga", "note": "From both sites the guest relaxed to within 1 Å of one place, so it makes no hop between them."}, {"member": "Ge", "note": "Its record lists a doubt.", "r²SCAN": 0.59, "PBEsol": 0.53, "RPBE": 0.48}, {"member": "Y", "r²SCAN": 0.63, "PBEsol": 0.75, "RPBE": 0.68}, {"member": "Zr", "PBEsol": 1.7, "RPBE": 1.64}, {"member": "Nb", "r²SCAN": 1.99, "PBEsol": 2.08, "RPBE": 1.96}, {"member": "Mo", "r²SCAN": 1.99, "PBEsol": 2.08, "RPBE": 1.92}, {"member": "Ru", "r²SCAN": 1.65, "PBEsol": 1.65, "RPBE": 1.51}, {"member": "Rh", "r²SCAN": 1.06, "PBEsol": 1.11, "RPBE": 1.0}, {"member": "Pd", "r²SCAN": 0.59, "PBEsol": 0.65, "RPBE": 0.56}, {"member": "Ag", "note": "Its record lists a doubt.", "r²SCAN": 0.23, "PBEsol": 0.25, "RPBE": 0.22}, {"member": "In", "note": "From both sites the guest relaxed to within 1 Å of one place, so it makes no hop between them."}, {"member": "Sn", "note": "Its record lists a doubt.", "r²SCAN": 0.4, "PBEsol": 0.31, "RPBE": 0.3}, {"member": "Sb", "r²SCAN": 0.5, "PBEsol": 0.39, "RPBE": 0.4}, {"member": "La", "note": "From both sites the guest relaxed to within 1 Å of one place, so it makes no hop between them."}, {"member": "Hf", "r²SCAN": 1.91, "PBEsol": 1.95, "RPBE": 1.87}, {"member": "Ta", "r²SCAN": 2.2, "PBEsol": 2.27, "RPBE": 2.14}, {"member": "W", "r²SCAN": 2.23, "PBEsol": 2.3, "RPBE": 2.15}, {"member": "Re", "r²SCAN": 2.1, "PBEsol": 2.07, "RPBE": 1.98}, {"member": "Ir", "r²SCAN": 1.44, "PBEsol": 1.52, "RPBE": 1.33}, {"member": "Pt", "r²SCAN": 0.82, "PBEsol": 0.89, "RPBE": 0.78}, {"member": "Au", "note": "Its record lists a doubt.", "r²SCAN": 0.34, "PBEsol": 0.39, "RPBE": 0.33}, {"member": "Bi", "note": "Its record lists a doubt.", "r²SCAN": 0.17, "PBEsol": 0.13, "RPBE": 0.15}]}, {"quantity": "the energy of forming the vacancy beside the guest and making the hop, over that for the host's own atom, in eV", "methods_and_checks": ["Plane-wave PAW DFT, on paths that a learned potential proposed, in cells of 100 to 120 atoms that learned potentials quenched. The other methods are single points on them, and PBEsol's and RPBE's are scaled to their own volumes. This sort of host hasn't been checked. In metallic glasses, changes between guests in the main method's mean activation over the host's own atom missed those in measured activation energies of diffusion by 105% of their size. Sites differ, and one guest's barriers in one host scatter by a median 60% of their mean."], "members": [{"member": "Li", "PBEsol": -1.69}, {"member": "Be", "note": "Its record lists a doubt.", "r²SCAN": -1.37, "PBEsol": -1.47, "RPBE": -1.36}, {"member": "B", "note": "Its record lists a doubt.", "r²SCAN": -1.68, "PBEsol": -1.88, "RPBE": -1.73}, {"member": "Mg", "r²SCAN": -1.54, "PBEsol": -1.67, "RPBE": -1.55}, {"member": "Al", "r²SCAN": -1.51, "PBEsol": -1.67, "RPBE": -1.55}, {"member": "Si", "r²SCAN": -1.44, "PBEsol": -1.69, "RPBE": -1.52}, {"member": "P", "r²SCAN": -1.94, "PBEsol": -2.06, "RPBE": -1.93}, {"member": "K", "note": "From both sites the guest relaxed to within 1 Å of one place, so it makes no hop between them."}, {"member": "V", "r²SCAN": -0.48, "PBEsol": -0.39, "RPBE": -0.43}, {"member": "Cr"}, {"member": "Mn"}, {"member": "Fe"}, {"member": "Co"}, {"member": "Ni"}, {"member": "Cu", "note": "Its record lists a doubt.", "r²SCAN": -1.79, "PBEsol": -1.83, "RPBE": -1.79}, {"member": "Zn", "note": "From both sites the guest relaxed to within 1 Å of one place, so it makes no hop between them."}, {"member": "Ga", "note": "From both sites the guest relaxed to within 1 Å of one place, so it makes no hop between them."}, {"member": "Ge", "note": "Its record lists a doubt.", "r²SCAN": -2.08, "PBEsol": -2.33, "RPBE": -2.17}, {"member": "Y", "r²SCAN": -1.69, "PBEsol": -1.63, "RPBE": -1.59}, {"member": "Zr", "PBEsol": -0.47, "RPBE": -0.42}, {"member": "Nb", "r²SCAN": -0.21, "PBEsol": -0.18, "RPBE": -0.18}, {"member": "Mo", "r²SCAN": -0.34, "PBEsol": -0.3, "RPBE": -0.34}, {"member": "Ru", "r²SCAN": -0.85, "PBEsol": -0.85, "RPBE": -0.87}, {"member": "Rh", "r²SCAN": -1.44, "PBEsol": -1.42, "RPBE": -1.4}, {"member": "Pd", "r²SCAN": -1.9, "PBEsol": -1.9, "RPBE": -1.87}, {"member": "Ag", "note": "Its record lists a doubt.", "r²SCAN": -2.34, "PBEsol": -2.36, "RPBE": -2.28}, {"member": "In", "note": "From both sites the guest relaxed to within 1 Å of one place, so it makes no hop between them."}, {"member": "Sn", "note": "Its record lists a doubt.", "r²SCAN": -2.61, "PBEsol": -2.8, "RPBE": -2.61}, {"member": "Sb", "r²SCAN": -2.56, "PBEsol": -2.77, "RPBE": -2.5}, {"member": "La", "note": "From both sites the guest relaxed to within 1 Å of one place, so it makes no hop between them."}, {"member": "Hf", "r²SCAN": -0.22, "PBEsol": -0.24, "RPBE": -0.22}, {"member": "W", "r²SCAN": -0.12, "PBEsol": -0.12, "RPBE": -0.14}, {"member": "Re", "PBEsol": -0.42, "RPBE": -0.37}, {"member": "Ir", "r²SCAN": -1.19, "PBEsol": -1.16, "RPBE": -1.18}, {"member": "Pt", "r²SCAN": -1.82, "PBEsol": -1.85, "RPBE": -1.79}, {"member": "Au", "note": "Its record lists a doubt.", "r²SCAN": -2.43, "PBEsol": -2.48, "RPBE": -2.38}, {"member": "Bi", "note": "The guest's places with and without the vacancy are 1.7 Å apart, so the difference between two sites might count as binding."}]}]}